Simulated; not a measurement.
{"formula": "C12H19Cl3O2", "space_group": "P2_1", "property": "spin–orbit splittings at the band edges", "method": {"name": "r²SCAN with spin–orbit coupling", "program": "dft", "known_error": "In our tests on 11 semiconductors with no atom heavier than tellurium, r²SCAN's split-off energies were typically 5% under the measured ones (in Carrier and Wei, arXiv:cond-mat/0403409), while its gaps are usually too narrow, and its spin splittings have had only one test against measurement (Sakano et al., arXiv:1205.3005)."}, "notes": ["The bands, and so the gap, were made self-consistent with spin–orbit coupling, with no atom moved.", "Coordinates of k are in the reciprocal axes of the conventional cell.", "The remaining notes are on the crystal's structure and ground state.", "In a crystal of molecules, the gap in r²SCAN+rVV10 was typically 35 to 45% narrower than by G₀W₀ in our tests."], "values": {"r²SCAN_gap_without_the_coupling_eV": 4.76, "r²SCAN_gap_with_the_coupling_eV": 4.77, "valence_top_at": "near k = (0, 0.25, 0.5)", "conduction_bottom_at": "near k = (0.5, 0.25, 0)", "valence_spin_splitting_meV": 0, "conduction_spin_splitting_meV": 0}, "structure": {"cell": {"a": 9.487, "b": 5.862, "c": 12.893, "beta": 107.02}, "sites": [["C", "2a", 0.0145, -0.0026, 0.265], ["C", "2a", 0.0373, 0.3271, 0.8262], ["C", "2a", 0.1094, 0.1203, 0.7927], ["C", "2a", 0.107, 0.5613, 0.6847], ["C", "2a", 0.1587, 0.3826, 0.0134], ["C", "2a", 0.1753, 0.3517, 0.6467], ["C", "2a", 0.2281, 0.5722, 0.494], ["C", "2a", 0.2309, 0.1875, 0.7427], ["C", "2a", 0.2942, 0.4126, 0.59], ["C", "2a", 0.2945, 0.5, 0.0937], ["C", "2a", 0.345, 0.1971, 0.5441], ["C", "2a", 0.4286, 0.528, 0.6676], ["H", "2a", 0.0223, 0.0264, 0.7336], ["H", "2a", 0.0579, 0.1476, 0.2348], ["H", "2a", 0.0516, 0.7795, 0.1406], ["H", "2a", 0.0612, 0.6785, 0.6172], ["H", "2a", 0.1067, 0.9171, 0.3259], ["H", "2a", 0.0862, 0.2639, 0.5851], ["H", "2a", 0.1304, 0.4954, 0.4373], ["H", "2a", 0.1512, 0.0061, 0.8621], ["H", "2a", 0.1964, 0.7369, 0.5197], ["H", "2a", 0.1932, 0.6551, 0.7448], ["H", "2a", 0.2519, 0.1103, 0.4873], ["H", "2a", 0.2763, 0.0329, 0.7177], ["H", "2a", 0.3086, 0.6057, 0.45], ["H", "2a", 0.321, 0.2679, 0.8054], ["H", "2a", 0.4006, 0.0762, 0.6072], ["H", "2a", 0.4003, 0.6897, 0.6985], ["H", "2a", 0.423, 0.244, 0.4999], ["H", "2a", 0.4816, 0.42, 0.7369], ["H", "2a", 0.5109, 0.5642, 0.6256], ["O", "2a", 0.0832, 0.2478, 0.0432], ["O", "2a", 0.1492, 0.4449, 0.9139], ["Cl", "2a", 0.2926, 0.4577, 0.2289], ["Cl", "2a", 0.2983, 0.7963, 0.0677], ["Cl", "2a", 0.4524, 0.3644, 0.0723]], "relaxed_in": "r²SCAN+rVV10", "starting_structure": "a measured one from the Crystallography Open Database"}, "ground_state": {"method": "r²SCAN+rVV10", "program": "dft", "energy_above_hull_meV_per_atom": 145, "magnetic_order": "none"}, "notes_on_the_results": {"notes": ["Without the coupling, neither edge is a threefold level that lies clear of the other bands, so no split-off energy is given.", "Spins at the valence edge: the band's two branches lie within 1 meV of each other. The edge is a valley away from the k-points at which time reversal makes them meet, so it has no linear coefficient.", "Spins at the conduction edge: the band's two branches lie within 1 meV of each other. The edge is a valley away from the k-points at which time reversal makes them meet, so it has no linear coefficient.", "The remaining notes are on the crystal's structure and ground state.", "Its volume ends 5% smaller than in the measured structure from which it began. The calculation leaves out thermal and zero-point expansion."]}, "run_times": {"this_property": ["r²SCAN single point, 2 runs (72 atoms): 10 s (18 k-points) and 41 s (60 k-points) on 16 vCPUs (Intel Xeon).", "r²SCAN single point with band energies, 3 runs (72 atoms, 18 k-points): from 18 s (bands at 15 k-points) to 37 s (bands at 68 k-points) on 16 vCPUs, summing to 84 s.", "r²SCAN+SOC single point with band energies (72 atoms, 18 k-points, with a search for the band edges over many further k-points): 2.7 min on 16 vCPUs (Intel Xeon).", "Together these used 79 vCPU-minutes."]}}